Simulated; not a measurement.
{"formula": "Sr3ZnPdO6", "space_group": "R-3c", "property": "band gap under pressure", "method": {"name": "r²SCAN, from cells of slightly less and more volume with the shape and atoms relaxed, at 0 K", "program": "dft", "known_error": "In our tests of r²SCAN on nine mostly stiff crystals without moments, the gap's dE/d ln V was on average 1.0 eV from the measured one and its dE/dP 7 meV per GPa, though a soft crystal's error per GPa can be many times that."}, "notes": ["The remaining notes are on the crystal's structure and ground state.", "The gap of an oxide of Zn, Cd, In or tetravalent Sn in r²SCAN is often half the real one."], "structure": {"cell": {"a": 9.607, "c": 11.12}, "sites": [["Sr", "18e", 0.3658, 0, 0.25], ["Zn", "6a", 0, 0, 0.25], ["Pd", "6b", 0, 0, 0], ["O", "36f", 0.0211, 0.1731, 0.3871]], "relaxed_in": "r²SCAN", "starting_structure": "a guess, made by putting other elements into another crystal's structure, and relaxing or resizing it with learned potentials"}, "values": {"gap_slope_with_pressure_meV_per_GPa": 9.4, "gap_slope_with_log_volume_eV": -1.13, "least_direct_gap_slope_with_log_volume_eV": -1.39, "hydrostatic_bulk_modulus_GPa": 120}, "ground_state": {"method": "r²SCAN", "program": "dft", "energy_above_hull_meV_per_atom": 0, "band_gap_eV": 2.46, "magnetic_order": "none"}, "notes_on_the_results": {"notes": ["With 2% less and more volume (steps of 0.02 in ln V), and the shape and atoms relaxed, the pressure changes by +2.52 and −2.30 GPa, which is a bulk modulus of 120 GPa. Each 1% of volume changes a by 0.35% and c by 0.29%.", "The r²SCAN gap changes by +22 meV when squeezed and by −23 meV when stretched, so dE/d ln V is −1.13 eV and dE/dP is 9.4 meV per GPa.", "The least direct gap changes by +28 meV when squeezed and by −28 meV when stretched, so its dE/d ln V is −1.39 eV and its dE/dP is 11.6 meV per GPa."]}, "run_times": {"this_property": ["r²SCAN relaxation in a fixed cell, 5 runs (22 atoms, 128 k-points): from 10 s (2 steps) to 20 s (4 steps) on 16 vCPUs (AMD EPYC), summing to 71 s.", "r²SCAN single point with band energies, 3 runs (22 atoms, 32 k-points, bands at 25 k-points): 15 to 23 s each on 4 vCPUs (AMD EPYC), summing to 58 s.", "Together these used 23 vCPU-minutes."]}}